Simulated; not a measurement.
{"formula": "Na3InCr2S6", "space_group": "C2/m", "property": "magnetic ground state among collinear orders", "method": {"name": "r²SCAN", "program": "dft", "known_error": "On insulators without a U in our tests, it told rightly whether a magnet has a net moment or is an antiferromagnet in 124 of 135, missed measured ordered moments by 0.4 μB on average, and gave an order to 9 of 22 that really have none. Its competing phases and elements may have used any of our builds. Put on one zero, their energies agreed within 0.13 meV per atom in nine of ten, but about one magnetic run in fifty ended in another state."}, "notes": ["The moments are spins alone, and a site's is that within a sphere whose radius is about 0.4 of its atom's shortest bond.", "A label such as S1 counts that element's sites, in the structure's order."], "caution": "Some of these results are doubtful; see the notes after them.", "structure": {"cell": {"a": 6.345, "b": 10.987, "c": 6.854, "beta": 108.09}, "sites": [["Na", "2a", 0, 0, 0], ["Na", "4g", 0, 0.3373, 0], ["In", "2d", 0, 0.5, 0.5], ["Cr", "4h", 0, 0.1671, 0.5], ["S", "4i", 0.2167, 0, 0.7072], ["S", "8j", 0.2455, 0.3237, 0.7067]], "relaxed_in": "r²SCAN", "starting_structure": "a calculated one from the Alexandria database"}, "values": {"magnetic_order": "ferromagnetic", "kind_of_order_is_decided_in_this_method": false, "net_moment_μB_per_formula_unit": 6.0, "magnetisation_T": 0.31, "site_moments_μB": {"In": 0.03, "Cr": 2.82, "S1": -0.05, "S2": -0.05}, "list_of_orders": [{"order": "parallel spins", "energy_meV_per_magnetic_atom": 0}, {"order": "spins opposed in none of the Cr–Cr pairs at 3.66 Å and all at 6.85 Å", "energy_meV_per_magnetic_atom": 0.1}, {"order": "spins opposed in 1/3 of the Cr–Cr pairs at 3.66 Å and none at 6.85 Å", "energy_meV_per_magnetic_atom": 3.1}, {"order": "spins opposed in 1/3 of the Cr–Cr pairs at 3.66 Å and all at 6.85 Å", "energy_meV_per_magnetic_atom": 3.3}, {"order": "spins opposed in all of the Cr–Cr pairs at 3.66 Å and half at 6.85 Å", "energy_meV_per_magnetic_atom": 33}]}, "ground_state": {"method": "r²SCAN", "program": "dft", "energy_above_hull_meV_per_atom": 17}, "notes_on_the_results": {"notes": ["By their coarse meshes of k-points, the list's energies can be several meV off.", "The magnetic order is undecided, since the lowest states are too close to rank with confidence. One of them has opposed spins and no net moment, and the values are for another.", "This is the lowest state found from 14 collinear starts. The list's distances and energies, per Cr, are from rougher runs with fewer k-points, on the structure relaxed from parallel spins. With the full k-points, and relaxed only where that promised a gain, the best other state lies within 0.1 meV per Cr of it. The gap depends on the order: in r²SCAN and on the same k-points, another state, with opposed spins and no net moment, has a gap that is 0.24 eV wider. The list leaves out further states, from +3.7 up.", "Without a U, the gap in r²SCAN of a compound with moments on an open d shell can be several times too narrow."]}}